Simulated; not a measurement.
{"formula": "YIr2Si2", "space_group": "P4/nmm", "property": "plasma frequency and Fermi velocity", "method": {"name": "r²SCAN", "program": "The DFT code and BoltzTraP2 26.3.1", "known_error": "In our tests on 28 metals, its plasma frequencies missed the measured ones by 13% in the median and were mostly too high, most of all in the magnets Fe and FeSn, at 1.7 and 2.6 times the measured."}, "notes": ["BoltzTraP2 interpolated the bands from 135 irreducible k-points. The sums over the Fermi surface are at 300 K, without spin–orbit coupling. The plasma frequency is Drude's, unscreened. All electrons are taken to have one mean free path λ, which isn't calculated. Correlations that make electrons heavier are left out.", "The remaining notes are on the crystal's structure and ground state.", "A real form can lie above another if it is made at high pressure or temperature. DFT can also misrank two forms, as r²SCAN puts rutile above anatase, and hcp Co above bcc."], "caution": "The crystal's structure or ground state is in some doubt; see the notes after the results.", "values": {"plasma_frequency_eV": 4.03, "rms_fermi_velocity_1e5_m_per_s": 4.91, "resistivity_times_mean_free_path_1e-16_ohm_m2": 15.9, "lowest_plasma_frequency_eV": 2.19, "highest_plasma_frequency_eV": 4.69, "resistivity_times_mean_free_path_along_best_axis_1e-16_ohm_m2": 12.1, "resistivity_times_mean_free_path_along_worst_axis_1e-16_ohm_m2": 44.6}, "structure": {"origin_choice": 2, "cell": {"a": 4.108, "c": 9.819}, "sites": [["Y", "2c", 0.25, 0.25, 0.2541], ["Ir", "2a", 0.75, 0.25, 0], ["Ir", "2c", 0.25, 0.25, 0.6288], ["Si", "2b", 0.75, 0.25, 0.5], ["Si", "2c", 0.25, 0.25, 0.8696]], "relaxed_in": "r²SCAN", "starting_structure": "a measured one from the Crystallography Open Database"}, "ground_state": {"method": "r²SCAN", "program": "dft", "energy_above_hull_meV_per_atom": 28, "magnetic_order": "none"}, "notes_on_the_results": {"notes": ["The plasma frequency is 4.69 eV in the ab plane and 2.19 along c, with a root mean square of 4.03. On their own k-mesh, these sums have 0.43 states per eV and atom at the Fermi level.", "The resistivity times λ is 12.1 × 10⁻¹⁶ Ω m² in the ab plane and 44.6 along c, with a harmonic mean of 15.9.", "The remaining notes are on the crystal's structure and ground state.", "The crystal lies 28 meV per atom above another structure of this formula, one from the Materials Project in space group I4/mmm."]}, "run_times": {"this_property": ["r²SCAN single point with band energies (10 atoms, 256 k-points, bands at 56 k-points): 14 s on 4 vCPUs (AMD EPYC).", "r²SCAN single point with band energies, 2 runs (10 atoms, 256 k-points): 11 s (bands at 135 k-points) and 14 s (bands at 320 k-points) on 16 vCPUs (AMD EPYC).", "BoltzTraP2, band interpolation and Boltzmann transport, 2 runs (10 atoms, 7 bands): 5 s (56 irreducible k-points) and 5 s (135 irreducible k-points) on 4 vCPUs (AMD EPYC).", "Together these used 8.3 vCPU-minutes."]}}